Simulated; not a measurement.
{"formula": "SrIrPdGaSn", "space_group": "P4/nmm", "property": "surface energy and work function", "of": {"face": "(1 0 1)", "termination": "half a plane of Sr, with PdGa at 1.01 Å beneath it as cut"}, "method": {"name": "r²SCAN on a slab", "program": "dft", "known_error": "In our r²SCAN tests, work functions were 0.2 eV too low on average and up to 0.7 (37 faces of 16 crystals), and five elements' mean surface energies within 21% of measurement; compounds' are untested."}, "notes": ["The surface stress is rough: in our test on one face of a metal, it went from 0.8 to 1.9 N/m with the mesh and the thickness.", "The cut leaves half of one plane on each side, and a face that ends in a whole plane can have very different values.", "The cut breaks 11.8 Sr–Pd (3.49 Å), 7.8 Sr–Ir (3.51 Å), 7.8 Sr–Sn (3.46 Å), 3.9 Ir–Ga (2.52 Å), 3.9 Pd–Pd (3.23 Å), 3.9 Pd–Sn (2.67 Å) and 3.9 Sr–Ga (3.36 Å) bonds per nm², for the two new faces together.", "The slab is bare and stoichiometric. A learned potential (PET-OMat) chose its cut and starting positions, from which r²SCAN relaxed it, with its middle held. A reconstruction may have been missed, and no other thickness was tried.", "The values leave out spin–orbit coupling."], "values": {"surface_energy_J_per_m2": 1.03, "work_function_eV": 2.88, "tensile_surface_stress_averaged_over_directions_N_per_m": 1.0, "outer_atoms_move_out_from_slab_middle_A": {"Sr": -0.19}}, "structure": {"origin_choice": 2, "cell": {"a": 4.565, "c": 10.191}, "sites": [["Sr", "2c", 0.25, 0.25, 0.2585], ["Ir", "2c", 0.25, 0.25, 0.6055], ["Pd", "2a", 0.75, 0.25, 0], ["Ga", "2b", 0.75, 0.25, 0.5], ["Sn", "2c", 0.25, 0.25, 0.8634]], "relaxed_in": "r²SCAN", "starting_structure": "a calculated one from the Open Quantum Materials Database", "slab": {"atoms": 30, "thickness_A": 12.5, "surface_cell": {"a": 4.57, "b": 11.17, "gamma": 90.0}}}, "ground_state": {"method": "r²SCAN", "program": "dft", "energy_above_hull_meV_per_atom": 47, "magnetic_order": "none"}, "notes_on_the_results": {"notes": ["Another cut of this face gives 1.06 J/m², as the mean of its two sides."]}, "run_times": {"this_property": ["The learned potential PET-OMat, first guess at the structure, which DFT may not use (10 atoms): 8 s on 4 vCPUs (AMD EPYC).", "The learned potential PET-OMat, screening and relaxations of candidate slabs, 3 runs (at most 112 atoms): from 82 s (1 face) to 9.2 min (13 faces) on 16 vCPUs (AMD EPYC), summing to 12 min.", "r²SCAN relaxation in a fixed cell, 5 runs (cell with vacuum): from 45 s (20 atoms, 64 k-points, 4 steps) to 1.8 min (30 atoms, 32 k-points, 6 steps) on 16 vCPUs (Intel Xeon), summing to 6.5 min.", "r²SCAN single point, 9 runs: from 21 s (10 atoms, 1,008 k-points) to 2.8 min (40 atoms, 72 k-points, cell with vacuum) on 16 vCPUs (Intel Xeon), summing to 9.3 min.", "Together these used 7.5 vCPU-hours.", "These runs were for 5 cuts of its faces together."]}}